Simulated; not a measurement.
{"formula": "LiMnO(PO4)", "space_group": "P-1", "property": "band gap and magnetic moments under pressure", "method": {"name": "r²SCAN+U (U = 1.7 eV on Mn), from cells of slightly less and more volume with the shape and atoms relaxed, at 0 K", "program": "dft", "known_error": "In our tests of r²SCAN on nine mostly stiff crystals without moments, the gap's dE/d ln V was on average 1.0 eV from the measured one and its dE/dP 7 meV per GPa, though a soft crystal's error per GPa can be many times that, and those tests say nothing of a magnet's slopes."}, "notes": ["The remaining notes are on the crystal's structure and ground state.", "In our tests on oxides, the gap in r²SCAN with a U missed measured ones by 0.5 eV on average, and was about as often too wide as too narrow.", "r²SCAN+U can choose the wrong magnetic order, or give one to a crystal that really has none."], "values": {"gap_slope_with_pressure_meV_per_GPa": 54.0, "gap_slope_with_log_volume_eV": -6.23, "least_direct_gap_slope_with_log_volume_eV": -6.55, "log_moment_slope_with_log_volume": 0.29, "hydrostatic_bulk_modulus_GPa": 115}, "structure": {"cell": {"a": 5.089, "b": 5.196, "c": 6.82, "alpha": 106.54, "beta": 106.98, "gamma": 99.7}, "sites": [["Li", "2i", 0.2751, 0.6523, 0.2514], ["Mn", "1a", 0, 0, 0], ["Mn", "1b", 0, 0, 0.5], ["P", "2i", 0.3217, 0.649, 0.757], ["O", "2i", 0.1016, 0.9466, 0.2601], ["O", "2i", 0.1054, 0.666, 0.8764], ["O", "2i", 0.2583, 0.7874, 0.5831], ["O", "2i", 0.3094, 0.3412, 0.648], ["O", "2i", 0.3739, 0.2281, 0.0744]], "relaxed_in": "r²SCAN+U (U = 1.7 eV on Mn)", "starting_structure": "a calculated one from the Materials Project"}, "ground_state": {"method": "r²SCAN+U", "program": "dft", "energy_above_hull_meV_per_atom": 18, "band_gap_eV": 1.53, "magnetic_order": "antiferromagnetic"}, "notes_on_the_results": {"notes": ["With 2% less and more volume (steps of 0.02 in ln V), and the shape and atoms relaxed, in the same magnetic order, the pressure changes by +2.41 and −2.20 GPa, which is a bulk modulus of 115 GPa. Each 1% of volume changes a by 0.41%, b by 0.26% and c by 0.33%, and the angles too.", "The r²SCAN+U gap changes by +119 meV when squeezed and by −130 meV when stretched, so dE/d ln V is −6.23 eV and dE/dP is 54.0 meV per GPa.", "The least direct gap changes by +127 meV when squeezed and by −135 meV when stretched, so its dE/d ln V is −6.55 eV and its dE/dP is 56.8 meV per GPa.", "The integral of the spin density's size, which is 0.39 μB per atom, changes by −0.56% when squeezed and by +0.62% when stretched, so d ln m/d ln V is 0.29."]}, "run_times": {"this_property": ["r²SCAN+U relaxation in a fixed cell, 9 runs (32 atoms, 140 k-points, spin-polarised): from 40 s (2 steps) to 98 s (6 steps) on 16 vCPUs (AMD EPYC), summing to 12 min.", "r²SCAN+U single point with band energies, 3 runs (32 atoms, 140 k-points, bands at 70 k-points, spin-polarised): 42 to 59 s each on 16 vCPUs (AMD EPYC), summing to 2.5 min.", "Together these used 3.8 vCPU-hours."]}}